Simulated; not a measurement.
{"formula": "HfZrAs", "space_group": "Pnma", "property": "electric field gradients and quadrupole couplings", "method": {"name": "r²SCAN", "program": "dft", "known_error": "In our tests on 74 crystals, 83 quadrupole couplings of various elements lay typically 10% from the measured ones, and within 25% four times in five, though small ones can be far off."}, "notes": ["The gradients are for atoms at rest. Vzz is the tensor's principal value of largest size. A coupling is the size of eQVzz/h, for the isotope's tabulated quadrupole moment Q (Stone, IAEA, INDC(NDS)-0833, 2021).", "Spin–orbit coupling is left out, which can move the gradients at and beside Hf. In our tests it moved some heavy elements' by next to nothing, and Bi's in Bi₂Se₃ by over half."], "caution": "Some of these results are doubtful; see the notes after them.", "structure": {"cell": {"a": 7.196, "b": 3.671, "c": 8.879}, "sites": [["Hf", "4c", 0.1427, 0.25, 0.063], ["Zr", "4c", 0.0302, 0.25, 0.6705], ["As", "4c", 0.2621, 0.25, 0.3557]], "relaxed_in": "r²SCAN", "starting_structure": "a calculated one from the Alexandria database"}, "values": {"sites": {"Hf": {"Vzz_1e21_V_per_m2": 4.88, "asymmetry": 0.15, "isotope": "177Hf", "quadrupole_coupling_size_MHz": 398, "highest_NQR_line_MHz": 85.0}, "Zr": {"Vzz_1e21_V_per_m2": 0.68, "asymmetry": 0.48, "isotope": "91Zr", "quadrupole_coupling_size_MHz": 2.9, "highest_NQR_line_MHz": 0.836}, "As": {"Vzz_1e21_V_per_m2": 6.79, "asymmetry": 0.24, "Vzz_axis": "at 74° to its shortest bond (to Hf)", "isotope": "75As", "quadrupole_coupling_size_MHz": 51.0, "highest_NQR_line_MHz": 25.8}}}, "ground_state": {"method": "r²SCAN", "program": "dft", "energy_above_hull_meV_per_atom": 16, "magnetic_order": "none"}, "notes_on_the_results": {"notes": ["By Löwdin's projections, As's p orbital along the axis of Vzz holds 1.24 electrons, and the two across it 1.28 each on average. These counts move charge from anions to cations, so they compare only between sites with like neighbours, and to about 0.03 electron. In our tests an imbalance of under 0.2 electron followed the gradient poorly.", "At Hf and Zr, a coarser mesh of k-points may change the gradient by up to a quarter, or by 0.04 × 10²¹ V/m² where it is small.", "The remaining notes are on the crystal's structure and ground state.", "Learned potentials relaxed some other structures of this formula and put them higher, and DFT didn't calculate them, so one may still be lower."]}, "run_times": {"this_property": ["r²SCAN single point with electric field gradients (12 atoms, 840 k-points): 25 s on 16 vCPUs (AMD EPYC).", "r²SCAN single point with electric field gradients (12 atoms, 360 k-points): 45 s on 4 vCPUs (AMD EPYC).", "r²SCAN single point (12 atoms, 360 k-points): 69 s on 4 vCPUs (AMD EPYC).", "Together these used 14 vCPU-minutes."]}}